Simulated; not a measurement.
{"formula": "K2CuF4", "space_group": "Cmce", "property": "magnetic ground state among collinear orders", "method": {"name": "r²SCAN+U (U = 3 eV on Cu)", "program": "dft", "known_error": "It can choose the wrong order, or give one to a crystal that really has none, and on three antiferromagnets of divalent Cu in our tests, r²SCAN with a U made the strongest coupling 1.3 to 1.9 times the measured one. Its competing phases and elements may have used one too. Put on one zero, their energies agreed within 0.13 meV per atom in nine of ten, but about one magnetic run in fifty ended in another state."}, "notes": ["The moments are spins alone, and a site's is that within a sphere whose radius is about 0.4 of its atom's shortest bond.", "A label such as F1 counts that element's sites, in the structure's order.", "In our tests on five chlorides and bromides, the gap in r²SCAN with a U was up to 1.5 eV too narrow. We have tested no fluoride, whose gap may be several eV too narrow."], "caution": "Some of these results are doubtful; see the notes after them.", "values": {"magnetic_order": "ferromagnetic", "kind_of_order_is_decided_in_this_method": false, "net_moment_μB_per_formula_unit": 1.0, "magnetisation_T": 0.11, "site_moments_μB": {"Cu": 0.79, "F1": 0.05, "F2": 0.05}, "list_of_orders": [{"order": "parallel spins", "energy_meV_per_magnetic_atom": 0}, {"order": "spins opposed in none of the Cu–Cu pairs at 4.13 Å and all at 6.99 Å", "energy_meV_per_magnetic_atom": 0.0}, {"order": "spins opposed in 1/4 of the Cu–Cu pairs at 4.13 Å and 1/4 at 6.99 Å", "energy_meV_per_magnetic_atom": 2.1}, {"order": "spins opposed in half of the Cu–Cu pairs at 4.13 Å and 1/4 at 6.99 Å", "energy_meV_per_magnetic_atom": 4.2}, {"order": "spins opposed in all of the Cu–Cu pairs at 4.13 Å and half at 6.99 Å", "energy_meV_per_magnetic_atom": 8.7}]}, "structure": {"cell": {"a": 12.701, "b": 5.839, "c": 5.839}, "sites": [["K", "8d", 0.3582, 0, 0], ["Cu", "4a", 0, 0, 0], ["F", "8d", 0.1532, 0, 0], ["F", "8f", 0, 0.2304, 0.2304]], "relaxed_in": "r²SCAN+U (U = 3 eV on Cu)", "starting_structure": "a measured one from the Crystallography Open Database"}, "measured": ["The measured magnetic order is ferromagnetic, at low temperature (quoted by McLain et al., arXiv:cond-mat/0509194, 2005).", "A real order can be non-collinear, or repeat over a longer distance than any of the few arrangements that are calculated."], "ground_state": {"method": "r²SCAN+U", "program": "dft", "energy_above_hull_meV_per_atom": 0}, "notes_on_the_results": {"notes": ["By their coarse meshes of k-points, the list's energies can be several meV off.", "The magnetic order is undecided, since the lowest states are too close to rank with confidence. One of them has opposed spins and no net moment, and the values are for another. The pairs that F bridges at over 140° are Cu–F–Cu at 4.13 Å (180°).", "This is the lowest state found from ten collinear starts. The list's distances and energies, per Cu, are from rougher runs with fewer k-points, on the structure relaxed from parallel spins. With the full k-points, and relaxed only where that promised a gain, the best other state lies within 0.1 meV per Cu of it. In the rougher runs, an opposed order at +2.1 meV per Cu has a gap in r²SCAN+U that is 0.08 eV narrower than parallel spins'. The list leaves out further states, from +4.2 up.", "The electrons with a U may settle in several states, and this is the lowest that a search found in this cell."]}}